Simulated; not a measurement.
{"conductor": "Cu (fcc)", "boundary": "Σ3 (552)/(112)[1-10] asymmetric tilt boundary", "disorientation_deg": 60.0, "series": ["The resistance of grain boundaries in Cu (fcc): the misorientation of the (111) twin, on other planes through [1-10]", "The resistance of the Σ3 (552)/(112)[1-10] asymmetric tilt boundary in cubic conductors"], "method": "Landauer transmission at zero bias between two semi-infinite perfect crystals, from plane-wave PAW DFT in our DFT code, in r²SCAN, PBEsol and LAK (the meta-GGA of Lebeda, Aschebrock and Kümmel), all on one structure. The junction's potential comes from a slab of 237 atoms, with about 15 Å or more of each crystal, k-points that span 38 Å or more, a Gaussian smearing of 0.1 eV and no search for lower electronic states. Each crystal's potential comes from a bulk run of its own. The plane waves fade out smoothly around 450 eV in r²SCAN, 360 eV in PBEsol and 570 eV in LAK. The conductance per area, G, is averaged over the electrons' energies at 300 K, with the atoms at rest, and is summed over 1,161 inequivalent k-points in r²SCAN, which the program refined. With G₁ and G₂ the perfect crystals' ballistic conductances, the specific resistance is 1/G − (1/G₁ + 1/G₂)/2, a formula that takes the arriving electrons' directions to be randomised. 1 fΩ m² is 10⁻¹⁵ Ω m². In r²SCAN, PBEsol and LAK we left out the program's second self-consistent run, at 300 K and on refined k-points.", "structure_found_by": "The clean boundary is flat, ordered and at 0 K. 3,967 trials on interatomic potentials, ranked by the learned potential PET-MAD, proposed its forms. r²SCAN relaxed the best in a periodic bicrystal, whose boundaries are about 15 Å apart, and this is the lowest that ended soundly, or the simplest that ties with it. It was then set between two perfect crystals at r²SCAN's lattice, which were held at the offset of that bicrystal's grains, and r²SCAN relaxed the 27 Å between them again, in a slab with about 7 Å or more of each.", "tests": "On 15 ordered grain boundaries in 11 conductors, 25 Å of each crystal in the slab changed the resistance by at most 0.5%. Relaxing a region about 10 Å thicker around each of those boundaries changed its resistance by at most 2%. As a second code, SIESTA with TBtrans repeated 200 of our smaller ordered boundaries in PBEsol, on the same structures and by the same formula. Of those, 95 had a guest, and 183 were drawn at random. It gave no result on 2 more. Our DFT code's whole resistance differed from SIESTA's by a median 1.3%, and by at most 20%.", "lab_check": "This method missed its lab check. As a share of what measured polycrystals show for each boundary crossed, which is itself uncertain by up to twofold, the median resistance of clean coincidence boundaries was about 90% in Al, 20% in Cu and 20% in Ni. Against less certain measurements it was about 50% in Au and 80% in Mo. Aluminium's coherent twin resisted 9 times as much as in its one measurement, in each of two programs. Earlier studies by this method missed too, as real boundaries in bulk metals resisted more than the calculated ones.", "results": {"r²SCAN": {"specific_resistance_fOhm_m2": 0.095, "conductance_per_fOhm_m2": 1.027, "perfect_crystal's_ballistic_conductance_per_fOhm_m2": {"lower grain": 1.15, "upper grain": 1.13}, "percent_of_channels_reflected": {"lower grain": 10.7, "upper grain": 8.86}, "percent_that_must_reflect_for_want_of_a_channel_at_the_same_wavevector_of_this_cell": {"lower grain": 7.0, "upper grain": 5.0}, "program's_estimate_of_the_k_sum's_error_in_the_conductance_percent": 0.2}, "PBEsol": {"specific_resistance_fOhm_m2": 0.0944, "conductance_per_fOhm_m2": 1.029, "perfect_crystal's_ballistic_conductance_per_fOhm_m2": {"lower grain": 1.15, "upper grain": 1.13}, "percent_of_channels_reflected": {"lower grain": 10.6, "upper grain": 8.83}, "percent_that_must_reflect_for_want_of_a_channel_at_the_same_wavevector_of_this_cell": {"lower grain": 7.0, "upper grain": 5.0}, "program's_estimate_of_the_k_sum's_error_in_the_conductance_percent": 0.2}, "LAK": {"specific_resistance_fOhm_m2": 0.0979, "conductance_per_fOhm_m2": 1.023, "perfect_crystal's_ballistic_conductance_per_fOhm_m2": {"lower grain": 1.15, "upper grain": 1.13}, "percent_of_channels_reflected": {"lower grain": 10.9, "upper grain": 9.11}, "percent_that_must_reflect_for_want_of_a_channel_at_the_same_wavevector_of_this_cell": {"lower grain": 7.0, "upper grain": 5.0}, "program's_estimate_of_the_k_sum's_error_in_the_conductance_percent": 0.2}}, "range_across_methods_as_percent_of_their_mean": 3.7, "resistivity_that_one_such_boundary_across_a_line_every_10_nm_would_add_uOhm_cm": {"r²SCAN": 0.95, "PBEsol": 0.944, "LAK": 0.979}, "the_boundary": {"about": "In r²SCAN, for the clean boundary in the periodic bicrystal. A bond joins atoms within 3.05 Å. An atom is disturbed if its neighbours lie, as a root mean square, over a tenth of the shortest bond from their places in either grain.", "lattice_constants_A": [3.576, 3.576, 3.576], "energy_J_m2": 0.318, "excess_volume_A3_per_A2": 0.1, "repeat's_area_A2": 47.0, "the_boundary's_plane_is": "no mirror or glide plane", "disturbed_atoms_per_nm2": 27.7, "net_bonds_missing_per_nm2": 2.1, "shortest_distances_A": {"bicrystal": {"Cu–Cu": 2.43}, "bulk": {"Cu–Cu": 2.53}}}, "its_electrons": {"method": "r²SCAN", "percent_reflected_at_0.15_eV_below_the_Fermi_level_at_it_and_0.15_eV_above": [9.6, 9.7, 10], "least_and_most_Bader_charge_e": {"between_the_crystals": {"Cu": [-0.03, 0.03]}, "in_the_lower_crystal": {"Cu": 0.0}}}, "structure": {"repeat_in_the_plane_A": [[2.5284, 0.0, 0.0], [0.0, 18.5796, 0.0]], "lower_crystal": {"fills_the_heights_below_A": 1.557, "vectors_A": [[-2.5284, 0.0, 0.0], [0.0, -18.5796, 0.0], [1.2642, -5.5051, 0.2433]], "atoms_A": [["Cu", 1.264, 0.0, 7.761]]}, "atoms_between_A": [["Cu", 0.0, 7.573, 1.672], ["Cu", 1.264, 2.061, 1.921], ["Cu", 0.0, 15.136, 2.167], ["Cu", 1.264, 9.64, 2.405], ["Cu", 0.0, 4.126, 2.646], ["Cu", 1.264, 17.194, 2.897], ["Cu", 0.0, 11.702, 3.139], ["Cu", 1.264, 6.199, 3.371], ["Cu", 0.0, 0.675, 3.623], ["Cu", 1.264, 13.761, 3.872], ["Cu", 0.0, 8.269, 4.101], ["Cu", 1.264, 2.742, 4.348], ["Cu", 0.0, 15.816, 4.609], ["Cu", 1.264, 10.336, 4.841], ["Cu", 0.0, 4.817, 5.065], ["Cu", 1.264, 17.87, 5.335], ["Cu", 0.0, 12.395, 5.582], ["Cu", 1.264, 6.894, 5.793], ["Cu", 0.0, 1.351, 6.05], ["Cu", 1.264, 14.448, 6.32], ["Cu", 0.0, 8.966, 6.533], ["Cu", 1.264, 3.427, 6.76], ["Cu", 0.0, 16.497, 7.057], ["Cu", 1.264, 11.032, 7.284], ["Cu", 0.0, 5.51, 7.477], ["Cu", 1.264, -0.036, 7.772], ["Cu", 0.0, 13.093, 8.034], ["Cu", 1.264, 7.584, 8.217], ["Cu", 0.0, 2.028, 8.46], ["Cu", 1.264, 15.144, 8.777], ["Cu", 0.0, 9.655, 8.97], ["Cu", 1.264, 4.113, 9.156], ["Cu", 0.0, 17.182, 9.514], ["Cu", 1.264, 11.731, 9.729], ["Cu", 0.0, 6.18, 9.891], ["Cu", 1.264, 0.639, 10.194], ["Cu", 0.0, 13.813, 10.493], ["Cu", 1.264, 8.243, 10.642], ["Cu", 0.0, 2.723, 10.837], ["Cu", 1.264, 15.883, 11.267], ["Cu", 0.0, 10.317, 11.394], ["Cu", 1.264, 4.768, 11.564], ["Cu", 0.0, 17.905, 12.021], ["Cu", 1.264, 12.411, 12.155], ["Cu", 0.0, 6.807, 12.308], ["Cu", 1.264, 1.386, 12.555], ["Cu", 0.0, 14.544, 12.941], ["Cu", 1.264, 8.856, 13.055], ["Cu", 0.0, 3.371, 13.256], ["Cu", 0.0, 10.915, 13.798], ["Cu", 1.264, 16.771, 13.892], ["Cu", 1.264, 5.363, 13.994], ["Cu", 0.0, 0.67, 14.537], ["Cu", 1.264, 12.981, 14.545], ["Cu", 0.0, 7.384, 14.729], ["Cu", 1.264, 2.92, 15.323], ["Cu", 0.0, 15.039, 15.318], ["Cu", 1.264, 9.423, 15.467], ["Cu", 0.0, 5.078, 16.105], ["Cu", 0.0, 17.373, 16.093], ["Cu", 0.0, 11.463, 16.205], ["Cu", 1.264, 0.912, 16.769], ["Cu", 1.264, 7.189, 16.865], ["Cu", 1.264, 13.493, 16.95], ["Cu", 0.0, 3.014, 17.525], ["Cu", 0.0, 9.273, 17.619], ["Cu", 0.0, 15.491, 17.714], ["Cu", 1.264, 5.103, 18.291], ["Cu", 1.264, 17.534, 18.319], ["Cu", 1.264, 11.337, 18.368], ["Cu", 0.0, 1.004, 19.006], ["Cu", 0.0, 7.18, 19.046], ["Cu", 0.0, 13.391, 19.122], ["Cu", 1.264, 3.059, 19.74], ["Cu", 1.264, 9.247, 19.798], ["Cu", 1.264, 15.461, 19.857], ["Cu", 0.0, 5.119, 20.49], ["Cu", 0.0, 17.529, 20.512], ["Cu", 0.0, 11.311, 20.547], ["Cu", 1.264, 1.007, 21.215], ["Cu", 1.264, 7.181, 21.239], ["Cu", 1.264, 13.378, 21.292], ["Cu", 0.0, 3.063, 21.947], ["Cu", 0.0, 9.245, 21.986], ["Cu", 0.0, 15.451, 22.016], ["Cu", 1.264, 5.121, 22.689], ["Cu", 1.264, 17.52, 22.701], ["Cu", 1.264, 11.31, 22.731], ["Cu", 0.0, 13.379, 23.467], ["Cu", 0.0, 1.001, 23.415], ["Cu", 0.0, 7.182, 23.432], ["Cu", 1.264, 15.45, 24.187], ["Cu", 1.264, 3.059, 24.146], ["Cu", 1.264, 9.245, 24.174], ["Cu", 0.0, 17.516, 24.892], ["Cu", 0.0, 5.118, 24.886], ["Cu", 0.0, 11.311, 24.913], ["Cu", 1.264, 0.997, 25.614], ["Cu", 1.264, 7.179, 25.624], ["Cu", 1.264, 13.378, 25.644], ["Cu", 0.0, 3.056, 26.343], ["Cu", 0.0, 9.244, 26.36], ["Cu", 0.0, 15.446, 26.364], ["Cu", 1.264, 5.117, 27.082], ["Cu", 1.264, 11.31, 27.095], ["Cu", 1.264, 17.511, 27.083], ["Cu", 0.0, 7.18, 27.815], ["Cu", 0.0, 13.378, 27.823], ["Cu", 0.0, 0.993, 27.809], ["Cu", 1.264, 9.244, 28.547], ["Cu", 1.264, 15.443, 28.548], ["Cu", 1.264, 3.054, 28.54]], "upper_crystal": {"fills_the_heights_above_A": 28.909, "vectors_A": [[2.5284, 0.0, 0.0], [0.0, 6.1932, 0.0], [-1.2642, 2.0644, 0.7299]], "atoms_A": [["Cu", 1.264, 11.311, 22.705]]}}, "run_times": ["r²SCAN relaxation between two leads, in our DFT code (171 atoms): 995 s on 32 vCPUs (Intel Xeon).", "r²SCAN transmission in our DFT code (237 atoms): 441 s on one H100.", "PBEsol transmission in our DFT code (237 atoms): 15,261 s on 32 vCPUs (AMD EPYC).", "LAK transmission in our DFT code, in which at least one calculation stopped for want of memory: 216 s on 32 vCPUs (AMD EPYC).", "LAK transmission in our DFT code (237 atoms): 8,518 s on 32 vCPUs (AMD EPYC)."]}